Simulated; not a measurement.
{"material": "Na(110) on BN(110) (zinc blende structure)", "family": "metal films on covalent crystals", "design": {"metal": "Na(110)", "substrate": "cBN(110)"}, "interface": "Na(110) on BN(110) (zinc blende structure)", "metal_structure": "bcc", "model": "A clean film on a clean face, at 0 K. It is strained to a common cell with at least six of its atoms to a layer, and never to a smaller one or a multiple of that, even where the two lattices match, so it usually meets the face at many different sites. The work of adhesion is the work to part them, or twice the metal's surface energy if that is less. The contact angle follows from it by the Young–Dupré equation.", "method": "r²SCAN+rVV10 with PAW at 450 eV, in the DFT code. The learned potential PET-MAD searched for the face's reconstruction and the film's placing, and DFT relaxed the lowest that it found, with the ceramic's lower half held and the film's outer layers rigid. There is no dipole correction. Each material's crystal and surface energy, and an insulator's band edges, were calculated once beforehand, and aren't among this design's timed runs.", "check_against_measurements": {"summary": "This method failed its check. The work of adhesion was compared with published wetting, mostly read at second hand. Nearly all is of liquid drops, whose works were divided by 0.78, the median ratio of the liquids' measured tensions to the calculated surface energies. On 27 pairs, changes were 0.65 J/m² off, where 0.45 was allowed and predicting none gives 0.61, and the values were 0.7 J/m² too high on average, perhaps because the measured faces were oxidised. Changes of metal on one crystal were 0.44 off, against 0.70, and changes of crystal 0.92, against 0.36. The angle was not scored, and the height and the barrier are unchecked. Only six of the listed crystals were compared, and no film of Sb, Bi or a compound.", "properties": {}}, "caution": "Some of these results are doubtful; see the notes after them.", "work_of_adhesion_J_per_m2": 0.53, "work_to_part_J_per_m2": 0.58, "work_to_part_before_sides_relax_J_per_m2": 0.64, "work_to_part_by_PET_MAD_J_per_m2": 0.89, "given_back_as_sides_relax_J_per_m2": {"film": 0.03, "ceramic": 0.02}, "contact_angle_degrees": 0, "metal_surface_energy_J_per_m2": 0.26, "ceramic_surface_energy_mean_of_both_faces_J_per_m2": 3.31, "first_layer_above_highest_ceramic_atom_angstrom": 2.3, "first_layer_to_nearest_ceramic_atom": {"Na–B": {"least_angstrom": 2.81, "mean_angstrom": 2.95, "film_atoms": 6, "film_atoms_near_the_least": 5, "near_means_within_angstrom": 0.35}, "Na–N": {"least_angstrom": 2.45, "mean_angstrom": 2.49, "film_atoms": 6, "film_atoms_near_the_least": 6, "near_means_within_angstrom": 0.35}}, "in_the_top_angstrom_of_a_cell_of_the_bare_face": "1 N and 1 B", "area_angstrom2": 73.6, "film_principal_strains": [0.0257, -0.0457], "angle_as_laid_between_film_shortest_in_plane_bond_and_face_shortest_repeat_degrees": 31.2, "k_mesh": [3, 3, 1], "electron_barrier_with_HSE06_edges_eV": 1.47, "ceramic_HSE06_gap_on_its_mesh_eV": 5.8, "barrier_range_over_the_middle_atoms_eV": 0.35, "barrier_definition": "The bulk's HSE06 conduction edge, lined up on the electrostatic potential at the slab's middle atoms, less the slab's r²SCAN+rVV10 Fermi level. The range is the span of those atoms' line-ups. That span is between single sites of a thin, relaxed slab, and isn't the mean's error. In 173 test designs the innermost atoms alone moved the mean by at most about 0.25 eV.", "bulk_HSE06_and_r2SCAN_edges_seconds_on_16_CPUs": 7, "structure_relaxed_by_PET_MAD": {"cell_angstrom": [[-7.651, -3.607, 0.0], [5.101, -7.213, 0.0], [0.0, 0.0, 29.982]], "elements": ["B", "B", "B", "B", "B", "B", "B", "B", "N", "N", "N", "N", "N", "N", "N", "N", "B", "B", "B", "B", "B", "B", "B", "B", "N", "N", "N", "N", "N", "N", "N", "N", "B", "B", "B", "B", "B", "B", "B", "B", "N", "N", "N", "N", "N", "N", "N", "N", "B", "B", "B", "B", "B", "B", "B", "B", "N", "N", "N", "N", "N", "N", "N", "N", "B", "B", "B", "B", "B", "B", "B", "B", "N", "N", "N", "N", "N", "N", "N", "N", "B", "B", "B", "B", "B", "B", "B", "B", "N", "N", "N", "N", "N", "N", "N", "N", "B", "B", "B", "B", "B", "B", "B", "B", "N", "N", "N", "N", "N", "N", "N", "N", "Na", "Na", "Na", "Na", "Na", "Na", "Na", "Na", "Na", "Na", "Na", "Na", "Na", "Na", "Na", "Na", "Na", "Na", "Na", "Na", "Na", "Na", "Na", "Na"], "positions_angstrom": [[-3.825, -1.991, 5.712], [-1.275, -5.598, 5.712], [-1.275, -1.991, 5.712], [1.276, -5.598, 5.712], [1.276, -1.991, 5.712], [-1.275, -9.204, 5.712], [3.826, -5.598, 5.712], [-3.825, -5.598, 5.712], [-5.1, -2.654, 5.5], [-2.55, -6.26, 5.5], [-2.55, -2.654, 5.5], [0.0, -6.26, 5.5], [0.0, -2.654, 5.5], [-2.55, -9.867, 5.5], [2.551, -6.26, 5.5], [-5.1, -6.26, 5.5], [-5.1, -3.619, 6.72], [-2.55, -7.226, 6.72], [-2.55, -3.619, 6.72], [0.0, -7.226, 6.72], [0.0, -3.619, 6.72], [0.0, -0.013, 6.72], [2.55, -7.226, 6.72], [2.55, -3.619, 6.72], [1.275, -8.102, 6.745], [-1.275, -4.495, 6.745], [-1.275, -0.888, 6.745], [1.275, -4.495, 6.745], [-6.375, -4.495, 6.745], [-1.275, -8.102, 6.745], [-3.825, -8.102, 6.745], [-3.825, -4.495, 6.745], [-3.825, -1.813, 8.065], [-1.275, -5.42, 8.065], [-1.275, -1.813, 8.065], [1.275, -5.42, 8.065], [1.275, -1.813, 8.065], [-1.275, -9.027, 8.065], [3.826, -5.42, 8.065], [-3.825, -5.42, 8.065], [-5.1, -2.712, 8.053], [-2.55, -6.318, 8.053], [-2.55, -2.712, 8.053], [0.0, -6.318, 8.053], [0.0, -2.712, 8.053], [-2.55, -9.925, 8.053], [2.55, -6.318, 8.053], [-5.1, -6.318, 8.053], [-5.101, -3.607, 9.327], [-2.55, -7.213, 9.327], [-2.55, -3.607, 9.327], [0.0, -7.213, 9.327], [0.0, -3.607, 9.327], [0.0, 0.0, 9.327], [2.55, -7.213, 9.327], [2.55, -3.607, 9.327], [1.275, -8.115, 9.327], [-1.275, -4.508, 9.327], [-1.275, -0.902, 9.327], [1.275, -4.508, 9.327], [-6.376, -4.508, 9.327], [-1.275, -8.115, 9.327], [-3.826, -8.115, 9.327], [-3.826, -4.508, 9.327], [-3.825, -1.805, 10.571], [-1.275, -5.412, 10.57], [-1.276, -1.806, 10.568], [1.275, -5.412, 10.568], [1.274, -1.804, 10.568], [-1.275, -9.017, 10.57], [3.824, -5.411, 10.57], [-3.826, -5.41, 10.571], [-5.101, -2.698, 10.618], [-2.551, -6.305, 10.618], [-2.55, -2.699, 10.618], [0.0, -6.306, 10.618], [-0.001, -2.698, 10.619], [-2.552, -9.91, 10.618], [2.55, -6.305, 10.619], [-5.101, -6.304, 10.618], [-5.1, -3.591, 11.895], [-2.551, -7.198, 11.892], [-2.55, -3.595, 11.893], [0.001, -7.202, 11.894], [-0.0, -3.595, 11.893], [-0.003, 0.016, 11.891], [2.549, -7.201, 11.894], [2.548, -3.59, 11.894], [1.278, -8.077, 11.924], [-1.273, -4.47, 11.923], [-1.276, -0.861, 11.922], [1.276, -4.466, 11.92], [-6.378, -4.463, 11.92], [-1.276, -8.075, 11.923], [-3.828, -8.072, 11.922], [-3.826, -4.468, 11.924], [-3.822, -1.96, 12.927], [-1.271, -5.568, 12.924], [-1.275, -1.958, 12.921], [1.278, -5.56, 12.916], [1.274, -1.95, 12.914], [-1.276, -9.17, 12.925], [3.821, -5.559, 12.923], [-3.827, -5.562, 12.928], [-5.102, -2.617, 13.198], [-2.551, -6.224, 13.204], [-2.546, -2.622, 13.204], [0.007, -6.225, 13.198], [0.002, -2.613, 13.208], [-2.556, -9.826, 13.209], [2.55, -6.223, 13.208], [-5.107, -6.219, 13.202], [-3.444, -10.868, 15.356], [-2.581, -7.328, 15.437], [-0.956, -13.88, 15.479], [-0.038, -10.231, 15.623], [-6.764, -10.303, 15.486], [-4.296, -14.5, 15.366], [-5.441, -12.621, 18.415], [-4.62, -9.01, 18.414], [-2.618, -14.745, 18.586], [-1.792, -11.133, 18.59], [-0.895, -7.513, 18.597], [1.334, -12.622, 18.406], [-3.632, -11.932, 21.505], [-2.782, -8.326, 21.505], [-0.656, -13.736, 21.505], [0.194, -10.129, 21.505], [-6.607, -10.129, 21.505], [-4.482, -15.539, 21.505], [-5.544, -12.834, 24.482], [-4.694, -9.228, 24.482], [-2.569, -14.638, 24.482], [-1.719, -11.031, 24.482], [-0.869, -7.424, 24.482], [1.256, -12.834, 24.482]]}, "structure_relaxed_by_DFT": {"cell_angstrom": [[-7.651, -3.607, 0.0], [5.101, -7.213, 0.0], [0.0, 0.0, 29.982]], "elements": ["B", "B", "B", "B", "B", "B", "B", "B", "N", "N", "N", "N", "N", "N", "N", "N", "B", "B", "B", "B", "B", "B", "B", "B", "N", "N", "N", "N", "N", "N", "N", "N", "B", "B", "B", "B", "B", "B", "B", "B", "N", "N", "N", "N", "N", "N", "N", "N", "B", "B", "B", "B", "B", "B", "B", "B", "N", "N", "N", "N", "N", "N", "N", "N", "B", "B", "B", "B", "B", "B", "B", "B", "N", "N", "N", "N", "N", "N", "N", "N", "B", "B", "B", "B", "B", "B", "B", "B", "N", "N", "N", "N", "N", "N", "N", "N", "B", "B", "B", "B", "B", "B", "B", "B", "N", "N", "N", "N", "N", "N", "N", "N", "Na", "Na", "Na", "Na", "Na", "Na", "Na", "Na", "Na", "Na", "Na", "Na", "Na", "Na", "Na", "Na", "Na", "Na", "Na", "Na", "Na", "Na", "Na", "Na"], "positions_angstrom": [[-3.825, -1.991, 5.712], [-1.275, -5.598, 5.712], [-1.275, -1.991, 5.712], [1.276, -5.598, 5.712], [1.276, -1.991, 5.712], [-1.275, -9.204, 5.712], [3.826, -5.598, 5.712], [-3.825, -5.598, 5.712], [-5.1, -2.654, 5.5], [-2.55, -6.26, 5.5], [-2.55, -2.654, 5.5], [0.0, -6.26, 5.5], [0.0, -2.654, 5.5], [-2.55, -9.867, 5.5], [2.551, -6.26, 5.5], [-5.1, -6.26, 5.5], [-5.1, -3.619, 6.72], [-2.55, -7.226, 6.72], [-2.55, -3.619, 6.72], [0.0, -7.226, 6.72], [0.0, -3.619, 6.72], [0.0, -0.013, 6.72], [2.55, -7.226, 6.72], [2.55, -3.619, 6.72], [1.275, -8.102, 6.745], [-1.275, -4.495, 6.745], [-1.275, -0.888, 6.745], [1.275, -4.495, 6.745], [-6.375, -4.495, 6.745], [-1.275, -8.102, 6.745], [-3.825, -8.102, 6.745], [-3.825, -4.495, 6.745], [-3.825, -1.813, 8.065], [-1.275, -5.42, 8.065], [-1.275, -1.813, 8.065], [1.275, -5.42, 8.065], [1.275, -1.813, 8.065], [-1.275, -9.027, 8.065], [3.826, -5.42, 8.065], [-3.825, -5.42, 8.065], [-5.1, -2.712, 8.053], [-2.55, -6.318, 8.053], [-2.55, -2.712, 8.053], [0.0, -6.318, 8.053], [0.0, -2.712, 8.053], [-2.55, -9.925, 8.053], [2.55, -6.318, 8.053], [-5.1, -6.318, 8.053], [-5.101, -3.607, 9.327], [-2.55, -7.213, 9.327], [-2.55, -3.607, 9.327], [0.0, -7.213, 9.327], [0.0, -3.607, 9.327], [0.0, 0.0, 9.327], [2.55, -7.213, 9.327], [2.55, -3.607, 9.327], [1.275, -8.115, 9.327], [-1.275, -4.508, 9.327], [-1.275, -0.902, 9.327], [1.275, -4.508, 9.327], [-6.376, -4.508, 9.327], [-1.275, -8.115, 9.327], [-3.826, -8.115, 9.327], [-3.826, -4.508, 9.327], [-3.825, -1.811, 10.592], [-1.274, -5.418, 10.592], [-1.275, -1.811, 10.59], [1.275, -5.417, 10.59], [1.275, -1.809, 10.591], [-1.274, -9.023, 10.593], [3.825, -5.416, 10.59], [-3.826, -5.417, 10.592], [-5.1, -2.709, 10.608], [-2.55, -6.315, 10.606], [-2.55, -2.71, 10.606], [0.001, -6.316, 10.607], [-0.0, -2.709, 10.607], [-2.55, -9.92, 10.606], [2.55, -6.315, 10.607], [-5.101, -6.314, 10.606], [-5.1, -3.608, 11.925], [-2.55, -7.214, 11.92], [-2.549, -3.611, 11.921], [0.003, -7.217, 11.925], [0.0, -3.609, 11.924], [-0.002, 0.002, 11.919], [2.55, -7.216, 11.923], [2.548, -3.606, 11.922], [1.277, -8.105, 11.904], [-1.274, -4.499, 11.903], [-1.275, -0.889, 11.899], [1.276, -4.495, 11.9], [-6.378, -4.493, 11.9], [-1.275, -8.103, 11.903], [-3.827, -8.099, 11.898], [-3.826, -4.498, 11.904], [-3.823, -1.988, 12.943], [-1.272, -5.595, 12.943], [-1.274, -1.985, 12.93], [1.278, -5.59, 12.929], [1.272, -1.981, 12.93], [-1.276, -9.196, 12.945], [3.822, -5.585, 12.93], [-3.828, -5.592, 12.942], [-5.1, -2.653, 13.178], [-2.552, -6.262, 13.174], [-2.546, -2.656, 13.173], [0.007, -6.26, 13.176], [0.0, -2.652, 13.18], [-2.556, -9.863, 13.174], [2.552, -6.258, 13.181], [-5.105, -6.257, 13.177], [-3.493, -10.628, 15.327], [-2.599, -7.113, 15.466], [-0.886, -13.845, 15.537], [-0.036, -10.214, 15.637], [-6.811, -10.263, 15.539], [-4.296, -14.254, 15.383], [-5.395, -12.499, 18.317], [-4.563, -8.904, 18.315], [-2.659, -14.921, 18.503], [-1.847, -11.248, 18.479], [-0.949, -7.634, 18.507], [1.366, -12.503, 18.333], [-3.629, -11.927, 21.475], [-2.779, -8.32, 21.475], [-0.653, -13.73, 21.475], [0.197, -10.124, 21.475], [-6.604, -10.124, 21.475], [-4.479, -15.534, 21.475], [-5.541, -12.828, 24.452], [-4.691, -9.222, 24.452], [-2.566, -14.632, 24.452], [-1.716, -11.025, 24.452], [-0.866, -7.418, 24.452], [1.259, -12.828, 24.452]]}, "work_of_adhesion_is_capped": "The calculated work to part is larger than the metal's own work of cohesion, so the work of adhesion is the latter. The work to part is the interface's, and a margin of under about 0.1 J/m² doesn't settle which would break first.", "notes_on_the_results": {"warnings": ["The first layer's atoms have moved sideways against one another by 0.7 Å in rms, so that layer has turned or rearranged under the rest of the film, and the results are for that structure. In PET-MAD this placing takes 0.89 J/m² to part, against a median of 0.89 for all 16."]}, "run_times": ["search of a film's placings with PET-MAD (136 atoms): 57 s on 16 vCPUs (Intel Xeon).", "r²SCAN+rVV10 relaxation of a slab, 5 runs (24 to 136 atoms): 23 to 285 s each on 16 vCPUs (AMD EPYC, Intel Xeon).", "r²SCAN+rVV10 levels of a slab (136 atoms): 38 s on 16 vCPUs (AMD EPYC)."]}